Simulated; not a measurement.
{"defect": "a vacancy of As", "place": "3.1 Å into the GaAs from interface 1, the upper (110) face of GaAs under HfO₂", "stack": "HfO₂ on GaAs(110)", "series": ["the As vacancy in a stack of HfO₂ on GaAs(110), by its depth at interface 1, the upper (110) face of GaAs under HfO₂"], "model": "The clean cell has 217 atoms and is 11.3 × 12.0 Å in the plane. It repeats 16 Å of GaAs and 11 Å of amorphous HfO₂, with no vacuum. The cell is a periodic stack of 16 Å of GaAs(110), at its own r²SCAN lattice in the plane, and 11 Å of amorphous HfO₂, of about 9.7 g/cm³. The channel's two faces have 10 As–Hf, 10 Ga–O, 2 Ga–H and 2 As–H bonds. The film has just enough oxygen to close every shell. The learned potentials NEP89 and PET-MAD melted the film and cooled it over about 160 ps, with restraints that kept the faces' chosen bonds, the layers and a small dipole, and kept it from crystallising. It was chosen from several such quenches for a clean gap and a weak field in the channel, in r²SCAN. r²SCAN made and undid 12 defects in it, to let it settle, and relaxed its atoms and its period. A real interface has many local structures, and this is only one model. Its faces' As was allowed to bond to the film's metal but not to O, which sets a large dipole. One As atom there is threefold. In HSE06 the film's bands, and probably its defects' levels with them, lie 1.1 eV lower against the channel than on a cation-terminated (001) face, and the barrier for electrons is 1.0 eV in place of 2.1.", "method": "Plane-wave PAW DFT in our DFT code, with waves that fade out about a cutoff of 510 eV and end at 561, the one k-point (¼, ¼, ¼) and 0.01 eV of Gaussian smearing. The meta-GGA r²SCAN and the screened hybrid HSE06 each relaxed all the atoms, at a fixed lattice. The learned potential PET-MAD, which knows no charge, relaxed 76 starts near this site and proposed 32 forms. Rough neutral single points, and then the relaxed states' orbitals, suggested which charges could be stable with the Fermi level between about -0.3 and 1.5 eV on HSE06's scale below. No charge past ±4 was tried, nor past ±2 in a cell that differs from the clean one only by an O atom or an added H. r²SCAN relaxed the likeliest forms, and some that were built by rule, with the charge +3, +2, +1, 0, −1, −2, −3 or −4. In each charge that it held, it also relaxed any new form among the lowest two that another learned potential found from those forms and 32 or more distortions. That search had two rounds, whose starts and forms are counted together, repeats included. The second had more and other distortions, and handed up to twice as many forms to r²SCAN. HSE06 relaxed the lowest of them and further starts, with the charge +1, 0, −1, −2 or −3. Each charge's lowest state was then solved again, in every functional, with a free spin and a search for lower electronic states. A charge counts only if it stays at the defect. Its periodic images are removed by this study's own solution of Komsa and Pasquarello's model, with a Gaussian charge and a fitted dipole between layers of calculated permittivity, lined up at the far atoms. As a check, HSE06 relaxed each state again in a cell of twice the area, without that search. A layer's band edges are calculated apart, in the same functional on a k-mesh, and lined up by the potential at its inner atoms. They are the bulk material's, and lack a thin layer's confinement, though a monolayer's are those of the lone sheet. A crystal's have r²SCAN's shift from spin–orbit coupling, which nothing else has, and a glass's lie in the tails of its bands. No energy has vibrations or temperature.", "known_errors": "Against 10 measured levels of dangling bonds at Si and SiC under SiO₂, HSE06 was 0.58 eV off on average (28% of the gap). That failed our check, as it did no better between like cases than predicting no change. On Si its +1/0 levels were on average 0.31 eV too low (28%), and its 0/−1 levels 0.13 eV too high (12%). On SiC those of a C adatom over a second-layer C, which may not be the measured centre, were 2.01 eV too high (62%). Against 46 measured levels of main-group defects in bulk crystals, placed in the middle of such stacks' channels, HSE06 gave a value for 43, and was 0.13 eV off on average (7% of the gap). That missed our marks, but beat predicting no change between like cases. Against 24 measured levels of transition metals placed likewise, HSE06 was 0.18 eV off on average (13% of the gap). That passed our check. Against 9 measured levels in insulators, which are less surely assigned, HSE06 gave a value for 7, and was 0.54 eV off on average (8% of the insulator's calculated gap), mostly too low. That missed our marks, but beat predicting no change between like cases. Against 36 measured valence offsets at insulators, HSE06 was 0.73 eV off on average (36% of their size), mostly too low. That missed our marks, but beat predicting no change between like cases. HSE06's isotropic hyperfine couplings were a median of 22% from 9 measured ones. That missed our marks, but beat predicting no change between like cases. This stack's HSE06 barrier for holes from GaAs into amorphous HfO₂, as a mean over its interfaces, is 0.92 eV (38%) over the median of 3 laboratories' measurements, which span 0.8 eV. This stack's HSE06 barrier for electrons from the valence edge of GaAs into amorphous HfO₂, as a mean over its interfaces, is 1.04 eV (32%) under one laboratory's measurement. A 4×4 k-mesh moved r²SCAN's formation energies of seven defects by up to 0.03 eV (about 1%) in a stack on Si that is 12 Å wide, and a Si vacancy's by 0.18 eV (about 5%) in one of 11 Å. The search for forms had one round unless the method says two, and it can miss a lower one, above all in a glass. After one round, a harder search put some charge over 0.1 eV lower in r²SCAN in 18 of 70 random defects, by 0.55 eV on average (19% of those formation energies) and up to 1.3. After two, a third round did so in 8 of 50 others, by 0.47 eV on average (23% of those formation energies) and up to 1.0. A state with fewer than two unpaired electrons had our DFT code's light search for lower electronic states, and its standard one lowered none of 180 such states. In 139 defects, VASP's r²SCAN levels on the same structures differed by 0.02 eV on average (0.8% of the first layer's HSE06 gap).", "notes": ["In HSE06's charge −3 a neighbouring Ga has moved into the vacant site and left its own, which makes another defect. So a level between such a charge and another joins two different defects.", "In HSE06's charge +1, 0, −1 and −2 one of the stack's own H atoms has left its bond (As93–H101), which makes another defect. Its energy and levels include that reaction.", "A cell of twice the area moves HSE06's energy of charge −3 by +0.23 eV, so the values aren't converged to better than that.", "At a level outside the gap of GaAs, one of the two charges would in time give its carrier to those bands. It stays at the defect here, since this thin cell's gap is wider or its own atoms hold it."], "conventions": "Edges, levels and orbitals count from each functional's own valence edge of GaAs, where that layer comes nearest to the defect. A formation energy has the Fermi level there, and exchanges atoms with grey As. A solid element has its r²SCAN structure, with rVV10 for As, a dense k-mesh, and no spin unless it's Cr, Mn, Fe, Co or Ni. Atoms keep their numbers in the clean stack. The near atoms' places count from the defect's centre, with z across the layers. Each is at its periodic image nearest that, so a bond may cross the cell's edge. An IAO charge is an atom's charge in our DFT code's intrinsic atomic orbitals. A distortion includes any shift of whole layers against each other, which so small a cell can exaggerate.", "the_site_in_the_clean_stack_in_HSE06": {"atoms": [{"atom": "As77", "bonds_angstrom": ["Ga 2.402", "Ga 2.448", "Ga 2.468", "Ga 2.479"], "bond_angles_degrees": [99.6, 103.0, 108.6, 113.1, 115.1, 116.4], "iao_charge": -0.11}], "distances_between_its_neighbours_angstrom": [3.72, 3.8, 4.02, 4.07, 4.16, 4.18]}, "band_edges_eV": {"HSE06": {"GaAs": {"valence": 0.0, "conduction": 1.25}, "amorphous HfO₂": {"valence": -3.45, "conduction": 2.1}}, "HISS": {"GaAs": {"valence": 0.0, "conduction": 1.62}, "amorphous HfO₂": {"valence": -3.91, "conduction": 2.45}}, "TASK": {"GaAs": {"valence": 0.0, "conduction": 1.56}, "amorphous HfO₂": {"valence": -3.1, "conduction": 2.22}}, "r²SCAN": {"GaAs": {"valence": 0.0, "conduction": 0.85}, "amorphous HfO₂": {"valence": -2.91, "conduction": 1.54}}, "G₀W₀ from HSE06, in the bulk crystal, on HSE06's scale, with no like correction to the defect's levels": {"known_error": "G₀W₀'s edges aren't shown to be better than the hybrids'. It has no vertex terms or vibrations, its gap of Si is 1.41 eV, or 26% over the 1.12 measured at room temperature, and a start from r²SCAN made seven crystals' gaps 6 to 15% narrower.", "GaAs": {"valence": -0.58, "conduction": 0.91}}}, "lowest held charges as the Fermi level rises through the gap of GaAs": {"HSE06": ["+1", "−1", "−3"], "HISS": ["+1", "−1", "−3"], "TASK": ["+1", "−1", "−3"], "r²SCAN": ["+1", "−1", "−3"]}, "charge_transition_levels": [{"charges": "+1/0", "eV": {"HSE06": 0.79, "HISS": 1.01, "TASK": 0.72, "r²SCAN": 0.52}, "against GaAs": {"in the gap": ["HSE06", "HISS", "TASK", "r²SCAN"]}, "in_HSE06": {"both_charges_can_be_the_lowest": false, "mass_weighted_distortion_angstrom_root_u": 6.0, "from the edges of GaAs, eV": {"over_valence": 0.79, "under_conduction": 0.46}, "from the edges of amorphous HfO₂, eV": {"over_valence": 4.25, "under_conduction": 1.31}, "at the fixed atoms of charge +1": {"vertical_level_eV": 1.34, "relaxation_energy_eV": 0.55}, "at the fixed atoms of charge 0": {"vertical_level_eV": 0.09, "relaxation_energy_eV": 0.7}, "eV in a cell of twice the area": 0.85}}, {"charges": "+1/−1", "eV": {"HSE06": 0.59, "HISS": 0.86, "TASK": 0.52, "r²SCAN": 0.35}, "against GaAs": {"in the gap": ["HSE06", "HISS", "TASK", "r²SCAN"]}, "in_HSE06": {"both_charges_can_be_the_lowest": true, "mass_weighted_distortion_angstrom_root_u": 13.7, "note": "The two charges differ in their bonds, so the distortion and any relaxation energy include that rebonding, which may have a barrier.", "from the edges of GaAs, eV": {"over_valence": 0.59, "under_conduction": 0.66}, "from the edges of amorphous HfO₂, eV": {"over_valence": 4.04, "under_conduction": 1.52}, "eV in a cell of twice the area": 0.55}}, {"charges": "0/−1", "eV": {"HSE06": 0.38, "HISS": 0.7, "TASK": 0.31, "r²SCAN": 0.18}, "against GaAs": {"in the gap": ["HSE06", "HISS", "TASK", "r²SCAN"]}, "in_HSE06": {"both_charges_can_be_the_lowest": false, "mass_weighted_distortion_angstrom_root_u": 9.2, "note": "The two charges differ in their bonds, so the distortion and any relaxation energy include that rebonding, which may have a barrier.", "from the edges of GaAs, eV": {"over_valence": 0.38, "under_conduction": 0.87}, "from the edges of amorphous HfO₂, eV": {"over_valence": 3.83, "under_conduction": 1.72}, "at the fixed atoms of charge 0": {"vertical_level_eV": 1.24, "relaxation_energy_eV": 0.86}, "eV in a cell of twice the area": 0.24}}, {"charges": "−1/−2", "eV": {"HSE06": 1.37, "HISS": 1.62, "TASK": 1.44, "r²SCAN": 1.1}, "against GaAs": {"over the conduction edge": ["HSE06", "HISS", "r²SCAN"], "in the gap": ["TASK"]}, "in_HSE06": {"both_charges_can_be_the_lowest": false, "mass_weighted_distortion_angstrom_root_u": 3.3, "from the edges of GaAs, eV": {"over_valence": 1.37, "under_conduction": -0.12}, "from the edges of amorphous HfO₂, eV": {"over_valence": 4.82, "under_conduction": 0.74}, "at the fixed atoms of charge −1": {"vertical_level_eV": 1.62, "relaxation_energy_eV": 0.26}, "at the fixed atoms of charge −2": {"vertical_level_eV": 1.11, "relaxation_energy_eV": 0.26}, "eV in a cell of twice the area": 1.44}}, {"charges": "−1/−3", "eV": {"HSE06": 1.12, "HISS": 1.29, "TASK": 0.94, "r²SCAN": 0.83}, "against GaAs": {"in the gap": ["HSE06", "HISS", "TASK", "r²SCAN"]}, "in_HSE06": {"both_charges_can_be_the_lowest": true, "mass_weighted_distortion_angstrom_root_u": 23.5, "note": "The two charges differ in their bonds, so the distortion and any relaxation energy include that rebonding, which may have a barrier.", "from the edges of GaAs, eV": {"over_valence": 1.12, "under_conduction": 0.13}, "from the edges of amorphous HfO₂, eV": {"over_valence": 4.57, "under_conduction": 0.98}, "eV in a cell of twice the area": 1.28}}, {"charges": "−2/−3", "eV": {"HSE06": 0.87, "HISS": 0.96, "TASK": 0.44, "r²SCAN": 0.55}, "against GaAs": {"in the gap": ["HSE06", "HISS", "TASK", "r²SCAN"]}, "in_HSE06": {"both_charges_can_be_the_lowest": false, "mass_weighted_distortion_angstrom_root_u": 23.3, "note": "The two charges differ in their bonds, so the distortion and any relaxation energy include that rebonding, which may have a barrier.", "from the edges of GaAs, eV": {"over_valence": 0.87, "under_conduction": 0.38}, "from the edges of amorphous HfO₂, eV": {"over_valence": 4.33, "under_conduction": 1.23}, "at the fixed atoms of charge −2": {"vertical_level_eV": 1.82}, "at the fixed atoms of charge −3": {"vertical_level_eV": 0.4, "relaxation_energy_eV": 0.47}, "eV in a cell of twice the area": 1.12}}], "U = E(q+1) + E(q−1) − 2E(q), in eV, by q": {"0": {"HSE06": -0.41, "HISS": -0.31, "TASK": -0.41, "r²SCAN": -0.34}, "−1": {"HSE06": 0.99, "HISS": 0.92, "TASK": 1.13, "r²SCAN": 0.93}, "−2": {"HSE06": -0.49, "HISS": -0.66, "TASK": -1.0, "r²SCAN": -0.55}}, "charge_states": [{"charge": "+1", "formation_energy_eV": {"HSE06": 1.7, "HISS": 1.86, "r²SCAN": 1.94}, "in_HSE06": {"net_spin_moment_mu_B": 0, "atoms": [{"atom": "Ga85", "bonds_angstrom": {"O97": 1.826, "H101": 1.889, "As92": 2.424, "As93": 2.439}, "bond_angles_degrees": [96.5, 104.7, 106.1, 109.3, 113.1, 126.8], "iao_charge": 0.47, "iao_charge_in_the_clean_stack": 0.37}, {"atom": "Ga66", "bonds_angstrom": {"H101": 1.783, "As68": 2.426, "As71": 2.428, "As49": 2.477}, "bond_angles_degrees": [100.2, 105.4, 106.8, 109.2, 112.8, 122.4], "iao_charge": 0.16, "iao_charge_in_the_clean_stack": 0.07}, {"atom": "Ga75", "bonds_angstrom": {"As86": 2.387, "As74": 2.435, "As65": 2.449}, "bond_angles_degrees": [109.9, 121.5, 123.9], "iao_charge": 0.28, "iao_charge_in_the_clean_stack": 0.12}, {"atom": "Ga76", "bonds_angstrom": {"As87": 2.362, "As62": 2.409, "As73": 2.413}, "bond_angles_degrees": [116.8, 117.6, 122.4], "iao_charge": 0.23, "iao_charge_in_the_clean_stack": 0.1}, {"atom": "As93", "bonds_angstrom": {"Ga88": 2.416, "Ga85": 2.439, "Ga82": 2.471, "Hf131": 2.954}, "bond_angles_degrees": [83.1, 100.9, 101.4, 104.3, 122.7, 147.3], "iao_charge": -0.3, "iao_charge_in_the_clean_stack": -0.06}, {"atom": "H101", "bonds_angstrom": {"Ga66": 1.783, "Ga85": 1.889}, "bond_angles_degrees": [142.5], "iao_charge": -0.15, "iao_charge_in_the_clean_stack": 0.0}], "distances_across_the_defect_angstrom": {"Ga85–Ga66": 3.48, "Ga85–Ga75": 4.1, "Ga85–Ga76": 4.54, "Ga66–Ga75": 4.61, "Ga66–Ga76": 4.65, "Ga75–Ga76": 4.83}, "new_bonds_angstrom": {"Ga66–H101": 1.78, "Ga85–H101": 1.89, "As93–Hf131": 2.95}, "broken_bonds_angstrom": {"As93–H101": 3.47}, "largest_move_of_a_host_atom_angstrom": {"within 5 Å": 4.65, "beyond": 0.25}, "localised_orbitals": [{"eV": 1.29, "spin": "both", "filling": 0.0, "share_on_the_near_atoms": 0.63, "largest_shares": {"Ga76": 0.21, "Ga75": 0.15, "H101": 0.06, "Ga78": 0.04}}, {"eV": 1.45, "spin": "both", "filling": 0.0, "share_on_the_near_atoms": 0.59, "largest_shares": {"Ga66": 0.13, "Ga85": 0.11, "H101": 0.11, "As49": 0.06}}], "included_correction_for_periodic_images_eV": 0.08, "near_atoms_angstrom": {"H101": [-0.98, 0.2, -0.09], "Ga85": [-1.54, 0.33, 1.7], "Ga66": [-1.59, 0.09, -1.77], "O97": [-0.21, 1.07, 2.7], "Ga75": [1.76, 2.39, 0.41], "Ga76": [1.75, -2.44, 0.25], "As49": [-0.08, 0.05, -3.73], "As65": [2.78, 2.04, -1.79], "As62": [2.78, -1.97, -1.88], "As93": [-2.76, -1.73, 2.18], "As68": [-2.89, -1.95, -1.84], "As74": [-0.08, 3.97, 0.23], "As73": [-0.11, -3.97, 0.28], "As71": [-2.97, 2.09, -1.86], "As87": [2.86, -2.08, 2.3], "As92": [-3.16, 2.1, 2.07], "As86": [2.91, 2.04, 2.48], "Ga82": [-4.25, -1.86, 0.21], "Ga88": [-1.68, -3.89, 2.26], "Hf131": [-2.5, -1.89, 5.12]}}, "change of HSE06's formation energy in a cell of twice the area, eV": -0.02, "higher_forms_without_the_electronic_search": {"r²SCAN": [{"eV_higher": 0.62, "net_spin_moment_mu_B": 0, "new_bonds_angstrom": {"Ga66–Ga85": 2.72}}, {"eV_higher": 0.69, "net_spin_moment_mu_B": 0, "new_bonds_angstrom": {"Ga66–Ga85": 2.67, "Ga75–O97": 2.07}}, {"eV_higher": 0.77, "net_spin_moment_mu_B": 0, "new_bonds_angstrom": {"Ga66–Ga85": 2.74, "As93–Hf131": 3.01}, "broken_bonds_angstrom": {"Ga85–As93": 3.28}}, {"eV_higher": 0.84, "net_spin_moment_mu_B": 0, "new_bonds_angstrom": {"Ga75–Ga85": 2.69}}, {"eV_higher": 1.22, "net_spin_moment_mu_B": 0, "new_bonds_angstrom": {"Ga85–O173": 2.07}, "broken_bonds_angstrom": {"O173–Hf182": 3.49}}]}}, {"charge": "0", "formation_energy_eV": {"HSE06": 2.5, "HISS": 2.88, "r²SCAN": 2.46}, "in_HSE06": {"net_spin_moment_mu_B": 1, "atoms": [{"atom": "Ga85", "bonds_angstrom": {"O97": 1.833, "H101": 1.858, "As92": 2.426, "As93": 2.444}, "bond_angles_degrees": [95.8, 105.0, 105.2, 112.1, 112.8, 125.4], "iao_charge": 0.46, "iao_charge_in_the_clean_stack": 0.37}, {"atom": "Ga66", "bonds_angstrom": {"H101": 1.769, "As68": 2.425, "As71": 2.426, "As49": 2.484}, "bond_angles_degrees": [99.7, 104.1, 107.2, 109.4, 113.9, 122.6], "iao_charge": 0.16, "iao_charge_in_the_clean_stack": 0.07}, {"atom": "Ga75", "bonds_angstrom": {"As86": 2.494, "As74": 2.547, "As65": 2.57}, "bond_angles_degrees": [97.9, 111.1, 115.0], "iao_charge": 0.07, "iao_charge_in_the_clean_stack": 0.12}, {"atom": "Ga76", "bonds_angstrom": {"As87": 2.368, "As62": 2.416, "As73": 2.43}, "bond_angles_degrees": [115.8, 115.9, 121.6], "iao_charge": 0.2, "iao_charge_in_the_clean_stack": 0.1}, {"atom": "As93", "bonds_angstrom": {"Ga88": 2.419, "Ga85": 2.444, "Ga82": 2.477, "Hf131": 2.922}, "bond_angles_degrees": [83.3, 100.7, 101.5, 104.6, 122.4, 147.1], "iao_charge": -0.31, "iao_charge_in_the_clean_stack": -0.06}, {"atom": "H101", "bonds_angstrom": {"Ga66": 1.769, "Ga85": 1.858}, "bond_angles_degrees": [145.3], "iao_charge": -0.14, "iao_charge_in_the_clean_stack": 0.0}], "distances_across_the_defect_angstrom": {"Ga85–Ga66": 3.46, "Ga85–Ga75": 3.6, "Ga75–Ga76": 4.19, "Ga66–Ga75": 4.25, "Ga85–Ga76": 4.44, "Ga66–Ga76": 4.59}, "new_bonds_angstrom": {"Ga66–H101": 1.77, "Ga85–H101": 1.86, "As93–Hf131": 2.92}, "broken_bonds_angstrom": {"As93–H101": 3.43}, "largest_move_of_a_host_atom_angstrom": {"within 5 Å": 4.6, "beyond": 0.26}, "hirshfeld_spins": {"Ga75": 0.38, "As86": 0.09, "As65": 0.09, "Ga76": 0.06}, "hyperfine_couplings_MHz": [{"atom": "Ga75", "isotope": "Ga-69", "isotropic": 2264.4, "principal_values": [2192.0, 2200.3, 2400.9]}, {"atom": "As65", "isotope": "As-75", "isotropic": 215.2, "principal_values": [189.2, 193.9, 262.5]}, {"atom": "As86", "isotope": "As-75", "isotropic": 82.7, "principal_values": [49.0, 52.1, 146.9]}, {"atom": "Ga69", "isotope": "Ga-69", "isotropic": 120.9, "principal_values": [113.1, 114.8, 134.7]}], "localised_orbitals": [{"eV": 0.18, "spin": "up", "filling": 1.0, "share_on_the_near_atoms": 0.73, "largest_shares": {"Ga75": 0.31, "As86": 0.09, "As65": 0.09, "H101": 0.06}}, {"eV": 1.21, "spin": "down", "filling": 0.0, "share_on_the_near_atoms": 0.69, "largest_shares": {"Ga75": 0.22, "Ga76": 0.14, "As86": 0.07, "As65": 0.06}}, {"eV": 1.6, "spin": "up", "filling": 0.0, "share_on_the_near_atoms": 0.57, "largest_shares": {"Ga66": 0.1, "H101": 0.09, "Ga85": 0.08, "Ga76": 0.07}}, {"eV": 1.62, "spin": "down", "filling": 0.0, "share_on_the_near_atoms": 0.55, "largest_shares": {"Ga66": 0.12, "Ga85": 0.1, "H101": 0.1, "As49": 0.05}}], "included_correction_for_periodic_images_eV": -0.02, "near_atoms_angstrom": {"H101": [-1.06, 0.18, -0.1], "Ga85": [-1.56, 0.32, 1.68], "Ga66": [-1.63, 0.08, -1.77], "Ga75": [1.48, 1.84, 0.52], "Ga76": [1.7, -2.34, 0.26], "O97": [-0.23, 1.05, 2.72], "As49": [-0.09, 0.05, -3.72], "As65": [2.74, 2.04, -1.72], "As74": [-0.03, 3.87, 0.25], "As62": [2.78, -1.97, -1.87], "As93": [-2.77, -1.74, 2.17], "As68": [-2.92, -1.97, -1.84], "As73": [-0.09, -3.98, 0.27], "As71": [-2.99, 2.09, -1.85], "As87": [2.87, -2.08, 2.31], "As92": [-3.17, 2.1, 2.07], "As86": [2.92, 2.05, 2.55], "Ga82": [-4.28, -1.86, 0.21], "Ga88": [-1.67, -3.9, 2.23], "Hf131": [-2.5, -1.91, 5.07]}}, "change of HSE06's formation energy in a cell of twice the area, eV": 0.04, "higher_forms_without_the_electronic_search": {"r²SCAN": [{"eV_higher": 0.4, "net_spin_moment_mu_B": 1, "new_bonds_angstrom": {"Ga76–Ga85": 2.62, "As92–H101": 1.5, "As93–Hf131": 2.93}, "broken_bonds_angstrom": {"Ga85–As92": 3.84, "As93–H101": 2.66}}, {"eV_higher": 0.61, "net_spin_moment_mu_B": 1, "new_bonds_angstrom": {"Ga66–Ga85": 2.8, "Ga75–Ga85": 2.69, "As93–Hf131": 2.99}, "broken_bonds_angstrom": {"Ga85–As93": 3.55}}, {"eV_higher": 0.64, "net_spin_moment_mu_B": 1, "new_bonds_angstrom": {"Ga66–Ga85": 2.7}}, {"eV_higher": 0.68, "net_spin_moment_mu_B": 1, "new_bonds_angstrom": {"Ga66–Ga85": 2.68}}, {"eV_higher": 0.9, "net_spin_moment_mu_B": 1, "new_bonds_angstrom": {"Ga75–Ga76": 2.68, "Ga75–O97": 1.95, "Ga85–H101": 1.66, "As93–Hf131": 3.01, "H101–Hf131": 1.98}, "broken_bonds_angstrom": {"As65–Ga75": 3.43, "As74–Ga75": 3.46, "As93–H101": 2.91}}]}}, {"charge": "−1", "formation_energy_eV": {"HSE06": 2.88, "HISS": 3.58, "r²SCAN": 2.64}, "in_HSE06": {"net_spin_moment_mu_B": 0, "atoms": [{"atom": "Ga85", "bonds_angstrom": {"H101": 1.828, "O97": 1.842, "As92": 2.42, "As93": 2.438}, "bond_angles_degrees": [96.1, 104.8, 107.6, 110.4, 112.2, 125.1], "iao_charge": 0.45, "iao_charge_in_the_clean_stack": 0.37}, {"atom": "Ga66", "bonds_angstrom": {"H101": 1.765, "As71": 2.419, "As68": 2.42, "As49": 2.493}, "bond_angles_degrees": [97.1, 102.7, 106.9, 110.1, 116.1, 124.2], "iao_charge": 0.17, "iao_charge_in_the_clean_stack": 0.07}, {"atom": "Ga75", "bonds_angstrom": {"As86": 2.523, "As65": 2.631}, "bond_angles_degrees": [110.0], "iao_charge": 0.11, "iao_charge_in_the_clean_stack": 0.12}, {"atom": "Ga76", "bonds_angstrom": {"As87": 2.446, "As62": 2.505, "As73": 2.673}, "bond_angles_degrees": [97.0, 98.7, 111.8], "iao_charge": 0.04, "iao_charge_in_the_clean_stack": 0.1}, {"atom": "As74", "bonds_angstrom": {"Ga90": 2.442, "Ga63": 2.467, "Ga78": 2.546}, "bond_angles_degrees": [98.3, 98.9, 103.0], "iao_charge": -0.13, "iao_charge_in_the_clean_stack": -0.09}, {"atom": "As93", "bonds_angstrom": {"Ga88": 2.429, "Ga85": 2.438, "Ga82": 2.479, "Hf131": 2.885}, "bond_angles_degrees": [84.2, 99.8, 101.0, 105.3, 120.7, 148.2], "iao_charge": -0.32, "iao_charge_in_the_clean_stack": -0.06}, {"atom": "H101", "bonds_angstrom": {"Ga66": 1.765, "Ga85": 1.828}, "bond_angles_degrees": [150.3], "iao_charge": -0.14, "iao_charge_in_the_clean_stack": 0.0}], "distances_across_the_defect_angstrom": {"Ga75–Ga76": 2.86, "Ga85–Ga66": 3.47, "Ga85–Ga75": 3.49, "Ga85–Ga76": 3.9, "Ga66–Ga75": 4.13, "Ga66–Ga76": 4.2}, "new_bonds_angstrom": {"Ga66–H101": 1.76, "Ga85–H101": 1.83, "As93–Hf131": 2.89}, "broken_bonds_angstrom": {"As74–Ga75": 2.86, "As93–H101": 3.4}, "largest_move_of_a_host_atom_angstrom": {"within 5 Å": 4.51, "beyond": 0.31}, "localised_orbitals": [{"eV": 1.54, "spin": "both", "filling": 0.0, "share_on_the_near_atoms": 0.63, "largest_shares": {"Ga76": 0.16, "Ga75": 0.14, "Ga78": 0.07, "As74": 0.06}}], "included_correction_for_periodic_images_eV": 0.01, "near_atoms_angstrom": {"H101": [-1.21, 0.22, -0.09], "Ga75": [1.5, 1.3, 0.54], "Ga76": [1.51, -1.56, 0.35], "Ga85": [-1.64, 0.32, 1.68], "Ga66": [-1.7, 0.1, -1.78], "O97": [-0.27, 1.02, 2.69], "As49": [-0.1, 0.04, -3.7], "As74": [0.04, 3.75, 0.26], "As65": [2.72, 2.0, -1.69], "As73": [0.02, -3.77, 0.29], "As62": [2.75, -1.96, -1.79], "As93": [-2.8, -1.77, 2.16], "As68": [-2.94, -1.98, -1.84], "As71": [-3.02, 2.13, -1.86], "As87": [2.88, -2.09, 2.3], "As86": [2.89, 1.99, 2.53], "As92": [-3.2, 2.13, 2.07], "Ga63": [-1.42, 4.0, -1.71], "Ga82": [-4.32, -1.87, 0.2], "Ga88": [-1.61, -3.89, 2.15], "Ga90": [-1.63, 4.05, 2.01], "Hf131": [-2.49, -1.94, 5.02], "Ga78": [1.19, -6.01, 0.16]}}, "change of HSE06's formation energy in a cell of twice the area, eV": -0.09, "higher_forms_without_the_electronic_search": {"r²SCAN": [{"eV_higher": 0.41, "net_spin_moment_mu_B": 0, "new_bonds_angstrom": {"Ga75–O97": 2.02, "Ga85–H101": 1.67, "As93–Hf131": 2.96, "H101–Hf131": 1.97}, "broken_bonds_angstrom": {"As65–Ga75": 3.2, "As74–Ga75": 2.91, "As93–H101": 2.9, "Hf131–O201": 2.83}}, {"eV_higher": 0.74, "net_spin_moment_mu_B": 0, "new_bonds_angstrom": {"Ga66–Ga85": 2.66, "Ga75–Ga76": 2.67, "Ga75–O97": 2.03}, "broken_bonds_angstrom": {"As65–Ga75": 3.13, "As74–Ga75": 3.4}}, {"eV_higher": 0.78, "net_spin_moment_mu_B": 0, "new_bonds_angstrom": {"Ga66–Ga85": 2.67, "Ga75–Ga76": 2.85}, "broken_bonds_angstrom": {"As74–Ga75": 2.93}}, {"eV_higher": 0.82, "net_spin_moment_mu_B": 0, "new_bonds_angstrom": {"Ga66–Ga85": 2.67, "Ga75–Ga85": 2.48, "As93–Hf131": 2.96}, "broken_bonds_angstrom": {"Ga85–As93": 3.66}}, {"eV_higher": 0.93, "net_spin_moment_mu_B": 0, "new_bonds_angstrom": {"Ga66–Ga85": 2.67, "Ga75–Ga85": 2.49, "As93–Hf131": 3.06}, "broken_bonds_angstrom": {"Ga85–As93": 3.79}}, {"eV_higher": 1.13, "net_spin_moment_mu_B": 0, "new_bonds_angstrom": {"Ga66–Ga85": 2.64, "Ga76–Ga85": 2.55, "As93–Hf131": 3.0}, "broken_bonds_angstrom": {"Ga85–As92": 3.38, "Ga85–As93": 3.83}}]}}, {"charge": "−2", "formation_energy_eV": {"HSE06": 4.24, "HISS": 5.2, "r²SCAN": 3.74}, "in_HSE06": {"net_spin_moment_mu_B": 1, "atoms": [{"atom": "Ga85", "bonds_angstrom": {"H101": 1.818, "O97": 1.847, "As92": 2.428, "As93": 2.443}, "bond_angles_degrees": [95.3, 105.4, 107.2, 109.9, 114.2, 123.8], "iao_charge": 0.44, "iao_charge_in_the_clean_stack": 0.37}, {"atom": "Ga66", "bonds_angstrom": {"H101": 1.76, "As68": 2.421, "As71": 2.424, "As49": 2.495}, "bond_angles_degrees": [96.1, 103.4, 107.5, 110.2, 115.7, 124.0], "iao_charge": 0.17, "iao_charge_in_the_clean_stack": 0.07}, {"atom": "Ga75", "bonds_angstrom": {"As86": 2.615, "As65": 2.75, "As74": 2.78}, "bond_angles_degrees": [84.3, 98.7, 105.6], "iao_charge": 0.04, "iao_charge_in_the_clean_stack": 0.12}, {"atom": "Ga76", "bonds_angstrom": {"As87": 2.51, "As62": 2.577, "As73": 2.641}, "bond_angles_degrees": [95.2, 98.0, 105.1], "iao_charge": -0.06, "iao_charge_in_the_clean_stack": 0.1}, {"atom": "As93", "bonds_angstrom": {"Ga88": 2.436, "Ga85": 2.443, "Ga82": 2.484, "Hf131": 2.87}, "bond_angles_degrees": [84.5, 100.0, 101.0, 105.4, 121.0, 147.5], "iao_charge": -0.32, "iao_charge_in_the_clean_stack": -0.06}, {"atom": "H101", "bonds_angstrom": {"Ga66": 1.76, "Ga85": 1.818}, "bond_angles_degrees": [150.6], "iao_charge": -0.13, "iao_charge_in_the_clean_stack": 0.0}], "distances_across_the_defect_angstrom": {"Ga75–Ga76": 2.88, "Ga85–Ga75": 3.3, "Ga85–Ga66": 3.46, "Ga85–Ga76": 3.71, "Ga66–Ga76": 4.06, "Ga66–Ga75": 4.07}, "new_bonds_angstrom": {"Ga66–H101": 1.76, "Ga85–H101": 1.82, "As93–Hf131": 2.87}, "broken_bonds_angstrom": {"As93–H101": 3.41}, "largest_move_of_a_host_atom_angstrom": {"within 5 Å": 4.52, "beyond": 0.34}, "hirshfeld_spins": {"Ga76": 0.2, "Ga75": 0.15, "As73": 0.07, "As74": 0.07}, "hyperfine_couplings_MHz": [{"atom": "Ga75", "isotope": "Ga-69", "isotropic": 2458.6, "principal_values": [2448.6, 2451.6, 2475.5]}, {"atom": "Ga76", "isotope": "Ga-69", "isotropic": 2169.0, "principal_values": [2146.8, 2149.2, 2211.0]}, {"atom": "Ga78", "isotope": "Ga-69", "isotropic": 524.9, "principal_values": [513.7, 521.6, 539.5]}, {"atom": "As73", "isotope": "As-75", "isotropic": 303.3, "principal_values": [293.9, 295.8, 320.3]}], "localised_orbitals": [{"eV": 1.2, "spin": "up", "filling": 1.0, "share_on_the_near_atoms": 0.67, "largest_shares": {"Ga76": 0.17, "Ga75": 0.15, "As73": 0.07, "As74": 0.07}}, {"eV": 1.79, "spin": "down", "filling": 0.0, "share_on_the_near_atoms": 0.6, "largest_shares": {"Ga76": 0.15, "Ga75": 0.12, "Ga78": 0.06, "As74": 0.06}}], "included_correction_for_periodic_images_eV": 0.13, "near_atoms_angstrom": {"H101": [-1.21, 0.23, -0.1], "Ga75": [1.34, 1.32, 0.63], "Ga76": [1.33, -1.55, 0.39], "Ga85": [-1.63, 0.3, 1.67], "Ga66": [-1.69, 0.08, -1.79], "O97": [-0.29, 1.0, 2.73], "As49": [-0.09, 0.04, -3.7], "As65": [2.69, 2.01, -1.66], "As74": [0.03, 3.75, 0.26], "As62": [2.72, -1.98, -1.74], "As73": [0.02, -3.84, 0.28], "As93": [-2.8, -1.79, 2.14], "As68": [-2.94, -1.99, -1.83], "As71": [-3.02, 2.11, -1.85], "As87": [2.86, -2.11, 2.29], "As92": [-3.19, 2.11, 2.07], "As86": [2.9, 2.01, 2.61], "Ga82": [-4.34, -1.87, 0.2], "Ga88": [-1.62, -3.92, 2.13], "Hf131": [-2.49, -1.95, 4.99]}}, "change of HSE06's formation energy in a cell of twice the area, eV": -0.02, "higher_forms_without_the_electronic_search": {"HSE06": [{"eV_higher": 0.1, "net_spin_moment_mu_B": 1, "new_bonds_angstrom": {"Ga75–Ga76": 2.84, "Ga75–O97": 2.04, "Ga85–H101": 1.69, "As93–Hf131": 2.92, "H101–Hf131": 1.97}, "broken_bonds_angstrom": {"As65–Ga75": 3.15, "As74–Ga75": 2.92, "As93–H101": 2.89, "Hf131–O201": 2.9}}, {"eV_higher": 0.15, "net_spin_moment_mu_B": 1, "new_bonds_angstrom": {"Ga66–Ga85": 2.61, "Ga75–Ga85": 2.59, "Ga76–Ga85": 2.51, "As93–Hf131": 2.94, "Hf117–O204": 2.32, "O137–Hf216": 2.13}, "broken_bonds_angstrom": {"Ga85–As92": 3.68, "Ga85–As93": 3.75, "Hf128–O171": 2.93, "O204–Hf216": 3.2}}], "r²SCAN": [{"eV_higher": 0.07, "net_spin_moment_mu_B": 1, "new_bonds_angstrom": {"Ga75–Ga76": 2.84, "Ga75–O97": 2.04, "Ga85–H101": 1.68, "As93–Hf131": 2.93, "H101–Hf131": 1.97}, "broken_bonds_angstrom": {"As65–Ga75": 3.17, "As74–Ga75": 2.93, "As93–H101": 2.89, "Hf131–O201": 2.87}}, {"eV_higher": 0.2, "net_spin_moment_mu_B": 1, "new_bonds_angstrom": {"Ga66–Ga85": 2.45, "Ga75–Ga85": 2.4, "Ga75–O97": 1.85, "Ga76–Ga85": 2.56, "As93–Hf131": 3.0}, "broken_bonds_angstrom": {"As65–Ga75": 3.51, "Ga85–As92": 4.63, "Ga85–As93": 5.05, "Ga85–O97": 3.49}}, {"eV_higher": 0.37, "net_spin_moment_mu_B": 1, "new_bonds_angstrom": {"Ga66–Ga85": 2.61, "Ga75–Ga85": 2.57, "Ga76–Ga85": 2.51, "As93–Hf131": 2.98}, "broken_bonds_angstrom": {"Ga85–As92": 3.63, "Ga85–As93": 4.07}}, {"eV_higher": 0.76, "net_spin_moment_mu_B": 1, "new_bonds_angstrom": {"Ga66–Ga85": 2.65}}, {"eV_higher": 1.19, "net_spin_moment_mu_B": 1, "new_bonds_angstrom": {"Ga66–Ga75": 2.52, "Ga66–Ga76": 2.51, "Ga66–Ga85": 2.41}, "broken_bonds_angstrom": {"As49–Ga66": 3.62, "Ga66–As68": 3.69, "Ga66–As71": 3.79}}]}}, {"charge": "−3", "formation_energy_eV": {"HSE06": 5.12, "HISS": 6.16, "r²SCAN": 4.3}, "in_HSE06": {"net_spin_moment_mu_B": 0, "atoms": [{"atom": "Ga85", "bonds_angstrom": {"O97": 1.944, "Ga75": 2.374, "Ga76": 2.448, "Ga66": 2.575}, "bond_angles_degrees": [90.6, 100.4, 101.4, 109.0, 117.9, 133.5], "iao_charge": 0.09, "iao_charge_in_the_clean_stack": 0.37}, {"atom": "Ga66", "bonds_angstrom": {"As71": 2.497, "As68": 2.524, "Ga85": 2.575, "As49": 2.628}, "bond_angles_degrees": [95.0, 99.8, 102.7, 116.4, 118.7, 120.0], "iao_charge": -0.01, "iao_charge_in_the_clean_stack": 0.07}, {"atom": "Ga75", "bonds_angstrom": {"Ga85": 2.374, "As65": 2.481, "As74": 2.501, "As86": 2.59}, "bond_angles_degrees": [100.6, 102.9, 106.2, 109.7, 115.0, 121.5], "iao_charge": 0.01, "iao_charge_in_the_clean_stack": 0.12}, {"atom": "Ga76", "bonds_angstrom": {"Ga85": 2.448, "As87": 2.461, "As73": 2.479, "As62": 2.602}, "bond_angles_degrees": [102.1, 105.5, 109.8, 111.0, 111.9, 115.7], "iao_charge": -0.01, "iao_charge_in_the_clean_stack": 0.1}, {"atom": "As92", "bonds_angstrom": {"Ga81": 2.375, "Ga90": 2.423, "Hf179": 2.661}, "bond_angles_degrees": [101.5, 113.6, 117.6], "iao_charge": -0.45, "iao_charge_in_the_clean_stack": -0.33}, {"atom": "As93", "bonds_angstrom": {"H101": 1.518, "Ga88": 2.426, "Ga82": 2.479, "Hf131": 2.93}, "bond_angles_degrees": [84.1, 91.9, 96.1, 106.4, 107.4, 154.0], "iao_charge": -0.18, "iao_charge_in_the_clean_stack": -0.06}, {"atom": "Hf128", "bonds_angstrom": {"O210": 2.002, "O134": 2.031, "O121": 2.034, "O122": 2.088, "O129": 2.109, "O166": 2.741}, "iao_charge": 1.55, "iao_charge_in_the_clean_stack": 1.56}, {"atom": "O171", "bonds_angstrom": {"Hf172": 2.042, "Hf131": 2.088, "Hf182": 2.18}, "bond_angles_degrees": [101.1, 108.6, 150.3], "iao_charge": -0.77, "iao_charge_in_the_clean_stack": -0.83}], "distances_across_the_defect_angstrom": {"Ga85–Ga75": 2.37, "Ga85–Ga76": 2.45, "Ga85–Ga66": 2.58, "Ga66–Ga75": 3.83, "Ga66–Ga76": 3.86, "Ga75–Ga76": 3.93}, "new_bonds_angstrom": {"Ga66–Ga85": 2.58, "Ga75–Ga85": 2.37, "Ga76–Ga85": 2.45, "As93–Hf131": 2.93, "Hf117–O204": 2.3, "O137–Hf216": 2.15, "O150–Hf216": 2.41}, "broken_bonds_angstrom": {"Ga85–As92": 3.8, "Ga85–As93": 3.86, "Hf128–O171": 2.96, "O150–Hf199": 3.04, "O204–Hf216": 3.23}, "largest_move_of_a_host_atom_angstrom": {"within 5 Å": 2.64, "beyond": 0.64}, "localised_orbitals": [{"eV": 0.35, "spin": "both", "filling": 1.0, "share_on_the_near_atoms": 0.64, "largest_shares": {"As92": 0.13, "Ga66": 0.11, "Ga85": 0.09, "Ga75": 0.05}}, {"eV": 0.49, "spin": "both", "filling": 1.0, "share_on_the_near_atoms": 0.74, "largest_shares": {"Ga85": 0.15, "Ga75": 0.15, "Ga76": 0.08, "As74": 0.07}}], "included_correction_for_periodic_images_eV": 0.3, "near_atoms_angstrom": {"Ga85": [0.0, 0.2, 0.8], "Ga66": [-1.45, 0.14, -1.32], "Ga76": [1.24, -1.89, 0.55], "Ga75": [1.46, 2.02, 0.33], "H101": [-1.74, -1.2, 1.54], "O97": [-0.28, 0.88, 2.6], "As49": [-0.17, 0.07, -3.61], "As62": [2.62, -1.95, -1.66], "As68": [-2.89, -1.87, -1.81], "As65": [2.77, 2.11, -1.78], "As73": [-0.14, -3.94, 0.35], "As74": [-0.09, 3.98, 0.26], "As71": [-3.0, 2.05, -1.77], "As93": [-2.93, -1.89, 2.18], "As92": [-3.14, 1.86, 2.15], "As87": [2.88, -2.17, 2.36], "As86": [2.87, 2.09, 2.5], "Ga90": [-1.8, 3.87, 2.05], "Ga82": [-4.35, -1.89, 0.16], "Ga88": [-1.78, -4.02, 2.22], "Ga81": [-4.48, 2.08, 0.21], "Hf131": [-2.47, -1.93, 5.08], "Hf179": [-4.54, 1.42, 4.37], "O171": [-4.33, -2.87, 5.07], "Hf182": [5.46, -1.34, 5.26], "O134": [-2.13, -3.31, 6.69], "O122": [-3.75, -5.51, 5.54], "Hf172": [-5.46, -4.56, 4.97], "Hf128": [-3.58, -4.55, 7.39], "O129": [-3.87, -2.88, 8.63], "O121": [-5.57, -4.35, 7.06], "O166": [-5.11, 5.21, 7.57], "O210": [-2.6, -5.69, 8.71]}}, "change of HSE06's formation energy in a cell of twice the area, eV": 0.23, "higher_forms_without_the_electronic_search": {"r²SCAN": [{"eV_higher": 0.23, "net_spin_moment_mu_B": 0, "new_bonds_angstrom": {"Ga66–Ga85": 2.42, "Ga75–Ga85": 2.36, "Ga75–O97": 1.88, "Ga76–Ga85": 2.4, "As93–Hf131": 2.98}, "broken_bonds_angstrom": {"As65–Ga75": 3.41, "Ga85–As92": 4.43, "Ga85–As93": 4.67, "Ga85–O97": 3.36}}, {"eV_higher": 0.33, "net_spin_moment_mu_B": 0, "new_bonds_angstrom": {"Ga75–Ga76": 2.69, "Ga75–O97": 2.02, "Ga85–H101": 1.72, "As93–Hf131": 2.91, "H101–Hf131": 1.96}, "broken_bonds_angstrom": {"As65–Ga75": 3.2, "As74–Ga75": 3.19, "As93–H101": 2.87, "Hf131–O201": 2.9}}, {"eV_higher": 0.42, "net_spin_moment_mu_B": 0, "new_bonds_angstrom": {"Ga66–Ga85": 2.59, "Ga75–Ga85": 2.38, "Ga76–Ga85": 2.44, "As93–Hf131": 2.97}, "broken_bonds_angstrom": {"Ga85–As92": 3.69, "Ga85–As93": 4.13}}, {"eV_higher": 0.49, "net_spin_moment_mu_B": 0, "new_bonds_angstrom": {"Ga66–H101": 1.56, "Ga75–Ga76": 2.63, "Ga75–Ga85": 2.55, "As93–Hf131": 2.87}, "broken_bonds_angstrom": {"As65–Ga75": 2.83, "As74–Ga75": 3.16, "As93–H101": 3.8, "Hf131–O201": 2.95}}, {"eV_higher": 1.07, "net_spin_moment_mu_B": 0, "new_bonds_angstrom": {"Ga66–Ga75": 2.42, "Ga66–Ga76": 2.39, "Ga66–Ga85": 2.39}, "broken_bonds_angstrom": {"As49–Ga66": 3.79, "Ga66–As68": 3.87, "Ga66–As71": 3.97}}]}}], "to_add_to_HSE06's_formation_energies_eV": {"with As from GaAs that is in equilibrium with the element Ga": -0.93}, "charges_tried_and_not_held": {"r²SCAN": {"−4": "an electron lay in the stack's own empty states, wholly or in part"}}, "agreement_of_the_functionals": {"formation_energies_of_one_sign": "5 of 5"}, "run_times": ["r²SCAN relaxation in our DFT code, 40 runs (216 to 217 atoms): 143 to 1,825 s each on 16 vCPUs (AMD EPYC, AMD EPYC 9755, Intel Xeon, Intel Xeon 6975P-C).", "search of the defect's forms with the learned potential PET-MAD, 2 runs (216 atoms): 227 to 286 s each on 16 vCPUs (AMD EPYC).", "r²SCAN single point with a search for lower states in our DFT code, 13 runs (216 to 217 atoms): 215 to 722 s each on 32 vCPUs (AMD EPYC, Intel Xeon).", "r²SCAN rough single points on the proposed forms in our DFT code, 7 runs (216 atoms): 188 to 525 s each on 16 vCPUs (AMD EPYC, Intel Xeon, Intel Xeon 6975P-C).", "r²SCAN relaxation in our DFT code, 39 runs (216 atoms): 204 to 1,696 s each on 32 vCPUs (AMD EPYC, AMD EPYC 9755, Intel Xeon).", "relaxations with a learned potential, and not DFT, 14 runs (216 atoms): 8 to 18 s each on one shared H100.", "HSE06 relaxation in our DFT code, 7 runs (216 to 217 atoms): 367 to 2,609 s each on 32 vCPUs (AMD EPYC, Intel Xeon).", "HSE06 single point with a search for lower states in our DFT code, 13 runs (216 to 217 atoms): 66 to 98 s each on one H100.", "HSE06 relaxation in our DFT code, 6 runs (216 to 433 atoms): 48 to 223 s each on one H100.", "HISS single point with a search for lower states in our DFT code, 5 runs (216 atoms): 84 to 109 s each on one H100.", "HISS single point with a search for lower states in our DFT code (217 atoms): 97 s on one H200.", "TASK single point with a search for lower states in our DFT code, 5 runs (216 atoms): 22 to 33 s each on one H100.", "TASK single point with a search for lower states in our DFT code (217 atoms): 24 s on one H200.", "r²SCAN relaxation in our DFT code (217 atoms): 18 s on one H100.", "HSE06 relaxation in our DFT code (434 atoms): 2,775 s on 60 vCPUs (AMD EPYC)."]}